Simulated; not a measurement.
{"molecule": "NbOF2", "what": "How difluorooxoniobium ionises, takes up an electron and breaks into ions, in the gas", "formula": "F2NbO", "about": "Each species is calculated as one molecule in vacuum, in its lowest form found. Molecules are chosen to fill series, and some have never been made.", "series": ["The ions of MOF2, in the gas", "The ions of Nb(O)X2, in the gas", "The ions of NbOFₙ, in the gas", "Ions by the loss of O from MOF2, in the gas", "Ions by the loss of O from Nb(O)X2, in the gas", "Ions by the loss of O from NbOFₙ, in the gas", "Ions by the loss of F from MOF2, in the gas", "Ions by the loss of X from Nb(O)X2, in the gas", "Ions by the loss of F from NbOFₙ, in the gas"], "method": {"program": "PySCF 2.15.1, with density fitting. Our own code converges most of its orbitals, by direct minimisation, moves the atoms, and does some of its sums in a faster order.", "structures": "Relaxed in ωB97X-D3(BJ) and def2-TZVP (def2-SVP on C and H past 12 atoms), with core potentials beyond Kr, and with diffuse s and p functions for an anion. Differences of its forces gave the harmonic vibrations. Hirshfeld's charges and spins rest on spherical, spin-restricted Hartree–Fock atoms in their ground configurations, with fractional fillings.", "search": "A neutral's shapes, conformers and spins were searched with the learned potential OrbMol-v2, and then with DFT. Each ion was relaxed in its likely spins, first in def2-SVP, from the neutral's structure, from forms that the potential proposed and, with up to 8 atoms, from stretched and bent ones. It's the lowest form that any start reached, even if its bonds changed. Other isomers weren't searched for, and may lie lower.", "energies": "Differences of single points on those structures, with all electrons and scalar relativity (X2C), in x2c-TZVPPall with diffuse s, p and d functions (on H, x2c-TZVPall with a diffuse s). Each electronic state is the lowest found in ωB97X-D3(BJ), and the other methods start from it. Open shells are unrestricted, and so is a singlet where that was found to lower it. The main method is ωB97M-V, whose VV10 term is added after convergence, and B2GP-PLYP is a double hybrid. Each species has the spin that is lowest in ωB97M-V, unless all three other functionals put another lower. PBE0, and r²SCAN more so, tend to spread a hole or an extra electron too widely, which makes such ions too stable. An anion counts only if it holds its electron, in ωB97M-V and at its own structure, since the energy of one that doesn't depends on the basis.", "CCSD(T)": "On BHandHLYP's determinant of the same state, in x2c-QZVPPall with diffuse s to f functions (on H, x2c-TZVPPall with diffuse s and p). The empty orbitals are cut to the natural ones with fillings over about 10⁻⁴, and MP2 adds the rest. The valence is correlated, with the outer core of groups 1 to 12 and the filled d shell of groups 13 and 14. It isn't extrapolated to a complete basis.", "shared_terms": "Every method's value includes the same spin–orbit shift, from two-component X2C with Boettger's screening, in a split-valence basis, with 30% exact and 70% non-collinear Slater exchange, whose spin part is scaled where a transition metal's spin would otherwise change. In tests that scaling itself lowered a state by up to 0.14 eV (2% of an ionisation energy), and which states had it isn't recorded. The shift can also miss much of a degenerate level's lowering, which matters most in small radicals of heavy metals. Adiabatic values and thresholds are for 0 K, with the same unscaled zero-point energies. Vertical ones have none. An affinity is positive where the anion lies below the neutral.", "neutrals_whose_search_was_refined_in_PBE0-D3(BJ)_in_dft": ["NbOF2", "NbF2"]}, "checks_against_measurements": ["On 24 measured vertical ionisation energies of transition metals' compounds (d⁰ and d¹⁰ halides and oxides, metallocenes and two carbonyls), ωB97M-V is off by a mean of 0.22 eV (2.3%), which passes the limit of 5% that was set beforehand, as do its trends. It had no case like this one, so this counts as unchecked.", "On 23 measured adiabatic ionisation energies of transition metals' compounds (small oxides, carbonyls, Cp compounds and three monofluorides), ωB97M-V is off by a mean of 0.22 eV (2.9%), which passes the limit of 5% that was set beforehand, as do its trends. It had no case like this one, so this counts as unchecked.", "On 36 measured adiabatic electron affinities of transition metals' compounds (mostly oxides and carbonyls, with only two halides), ωB97M-V is off by a mean of 0.20 eV (9.8%), which passes the limit of 12% that was set beforehand, as do its trends. It had no case like this one, so this counts as unchecked.", "On 14 measured vertical detachment energies (two thirds of them of metal halides' closed-shell anions), ωB97M-V is off by a mean of 0.13 eV (2.7%), but that is too few to judge. It gave no value for 1 more. Its mean signed error is -2.0%, and its largest is 0.22 eV. Its differences between related molecules are 17% off, and 5 of the 5 that are clearly not zero have the right sign. The other methods' mean errors are PBE0-D3(BJ) 11.1% on 14, r²SCAN-D4 15.0% on 14, B2GP-PLYP-D3(BJ) 5.4% on 14, CCSD(T) 1.2% on 14.", "On 16 measured thresholds of dissociative ionisation (of halomethanes, three hydrides and three carbonyls), ωB97M-V is off by a mean of 0.25 eV (2.1%), which passes the limit of 3% that was set beforehand, as do its trends. It had no case like this one, so this counts as unchecked.", "Vertical affinities and the other thresholds have no check of their own."], "check_of_the_search": "120 of these molecules, of up to 25 atoms, were drawn at random and calculated again from other starts, with twice the search. Of 63 main-group ones, 59 kept their ionisation energies and adiabatic affinity within 0.05 eV (about 0.5% of an ionisation energy), and in 1 a value changed by over 0.2 eV or only one search found the ion. Of 57 with a transition metal, 54 kept their ionisation energies and adiabatic affinity within 0.05 eV (about 0.5% of an ionisation energy), and in none a value changed by over 0.2 eV or only one search found the ion.", "check_in_a_second_code": "Psi4 1.11 repeated ωB97M-V's single points for 56 small molecules drawn at random, from its own first guess and with no search for the electronic state. Of 99 adiabatic ionisation energies and affinities, 88 agree within 0.02 eV (about 0.2% of an ionisation energy, or 1% of an affinity), and 9 differ by over 0.1 eV. In 8 of those Psi4's total energies are the higher, as they would be if it stopped in a higher state. The median difference is 0.3 meV. ", "doubts": ["Some of these results are doubtful; see the notes after them."], "ionisation": {"vertical_ionisation_energy": {"eV": {"ωB97M-V": 9.18, "PBE0-D3(BJ)": 9.22, "r²SCAN-D4": 9.09, "B2GP-PLYP-D3(BJ)": 9.04, "CCSD(T)": 9.12}, "agreement": "They agree on its sign, and span 0.18 eV (2% of ωB97M-V's).", "of_which_eV": {"spin–orbit": 0.0}}, "adiabatic_ionisation_energy": {"eV": {"ωB97M-V": 8.83, "PBE0-D3(BJ)": 8.82, "r²SCAN-D4": 8.72, "B2GP-PLYP-D3(BJ)": 8.74, "CCSD(T)": 8.82}, "agreement": "They agree on its sign, and span 0.11 eV (1% of ωB97M-V's).", "of_which_eV": {"zero-point": 0.03, "spin–orbit": 0.0}}, "the_ion's_relaxation_from_the_neutral's_structure_in_ωB97M-V_eV": -0.38, "the_orbital_that_is_emptied_in_ωB97M-V": {"percent_on": {"Nb 4d": 63, "Nb 5s": 22, "O 2p": 5, "F 2p": 4, "beyond the free atoms' filled and partly filled shells": 6}, "rms_radius_Å": 1.4, "without_that_electron_it_is_a": "singlet"}}, "attachment": {"vertical_electron_affinity": {"eV": {"ωB97M-V": 1.47, "PBE0-D3(BJ)": 1.34, "r²SCAN-D4": 1.24, "B2GP-PLYP-D3(BJ)": 1.4, "CCSD(T)": 1.51}, "agreement": "They agree on its sign, and span 0.27 eV (18% of ωB97M-V's).", "of_which_eV": {"spin–orbit": 0.0}}, "adiabatic_electron_affinity": {"eV": {"ωB97M-V": 1.59, "PBE0-D3(BJ)": 1.43, "r²SCAN-D4": 1.35, "B2GP-PLYP-D3(BJ)": 1.54, "CCSD(T)": 1.65}, "agreement": "They agree on its sign, and span 0.30 eV (19% of ωB97M-V's).", "of_which_eV": {"zero-point": 0.02, "spin–orbit": 0.0}}, "anion's_vertical_detachment_energy": {"eV": {"ωB97M-V": 1.68, "PBE0-D3(BJ)": 1.53, "r²SCAN-D4": 1.42, "B2GP-PLYP-D3(BJ)": 1.58, "CCSD(T)": 1.69}, "agreement": "They agree on its sign, and span 0.27 eV (16% of ωB97M-V's).", "of_which_eV": {"spin–orbit": 0.0}}, "the_ion's_relaxation_from_the_neutral's_structure_in_ωB97M-V_eV": -0.11, "the_extra_electron's_orbital_in_the_relaxed_anion_in_ωB97M-V": {"percent_on": {"Nb 4d": 57, "Nb 5s": 38}, "rms_radius_Å": 1.8, "without_that_electron_it_is_a": "doublet"}}, "breaking": {"a_threshold_is": "The least energy that an electron has to bring, for two parts at rest in their lowest forms. An ion can appear later than that, since no barrier or rate of breaking is calculated, and attachment happens only at the molecule's resonances, which aren't calculated either. A negative threshold means that the step gives out energy. To break a bond into neutrals or an ion pair, an electron usually has to excite the molecule first, which can take several eV more than the energy given. Only the breaks that are listed were calculated, and another, such as one within a ligand or the loss of H2 or HX, may need less.", "breaks": [{"parts": [{"species": "NbF2", "name": "niobium difluoride", "spins": {"NbF2": "quartet", "NbF2⁺": "triplet", "NbF2⁻": "triplet"}, "in_ωB97M-V_eV": {"adiabatic ionisation energy": 7.93, "adiabatic electron affinity": 1.11}}, {"species": "O", "name": "oxygen atom", "spins": {"O": "triplet", "O⁺": "quartet", "O⁻": "doublet"}, "in_ωB97M-V_eV": {"adiabatic ionisation energy": 13.79, "adiabatic electron affinity": 1.47}}], "thresholds": [{"bond dissociation energy at 0 K": "NbOF2 → NbF2 + O", "eV": {"ωB97M-V": 7.13, "PBE0-D3(BJ)": 7.03, "r²SCAN-D4": 7.36, "B2GP-PLYP-D3(BJ)": 7.39, "CCSD(T)": 7.33}, "agreement": "They agree on its sign, and span 0.36 eV (5% of ωB97M-V's).", "of_which_eV": {"zero-point": -0.09, "spin–orbit": 0.0}}, {"dissociative ionisation": "e⁻ + NbOF2 → NbF2⁺ + O + 2 e⁻", "eV": {"ωB97M-V": 15.06, "PBE0-D3(BJ)": 15.14, "r²SCAN-D4": 15.65, "B2GP-PLYP-D3(BJ)": 15.47, "CCSD(T)": 15.49}, "agreement": "They agree on its sign, and span 0.59 eV (4% of ωB97M-V's).", "of_which_eV": {"zero-point": -0.08, "spin–orbit": 0.0}, "dissociation_energy_of_NbOF2⁺_into_these_in_ωB97M-V_eV": 6.23}, {"dissociative ionisation": "e⁻ + NbOF2 → NbF2 + O⁺ + 2 e⁻", "eV": {"ωB97M-V": 20.92, "PBE0-D3(BJ)": 20.86, "r²SCAN-D4": 21.05, "B2GP-PLYP-D3(BJ)": 21.03, "CCSD(T)": 20.83}, "agreement": "They agree on its sign, and span 0.22 eV (1% of ωB97M-V's).", "of_which_eV": {"zero-point": -0.09, "spin–orbit": 0.0}, "dissociation_energy_of_NbOF2⁺_into_these_in_ωB97M-V_eV": 12.08}, {"dissociative attachment": "e⁻ + NbOF2 → NbF2⁻ + O", "eV": {"ωB97M-V": 6.02, "PBE0-D3(BJ)": 6.21, "r²SCAN-D4": 6.66, "B2GP-PLYP-D3(BJ)": 6.38, "CCSD(T)": 6.22}, "agreement": "They agree on its sign, and span 0.64 eV (11% of ωB97M-V's).", "of_which_eV": {"zero-point": -0.1, "spin–orbit": 0.0}, "dissociation_energy_of_NbOF2⁻_into_these_in_ωB97M-V_eV": 7.62}, {"dissociative attachment": "e⁻ + NbOF2 → NbF2 + O⁻", "eV": {"ωB97M-V": 5.66, "PBE0-D3(BJ)": 5.66, "r²SCAN-D4": 5.87, "B2GP-PLYP-D3(BJ)": 6.01, "CCSD(T)": 5.94}, "agreement": "They agree on its sign, and span 0.35 eV (6% of ωB97M-V's).", "of_which_eV": {"zero-point": -0.09, "spin–orbit": 0.0}, "dissociation_energy_of_NbOF2⁻_into_these_in_ωB97M-V_eV": 7.26}, {"ion pair": "e⁻ + NbOF2 → NbF2⁺ + O⁻ + e⁻", "eV": {"ωB97M-V": 13.59, "PBE0-D3(BJ)": 13.78, "r²SCAN-D4": 14.16, "B2GP-PLYP-D3(BJ)": 14.09, "CCSD(T)": 14.1}, "agreement": "They agree on its sign, and span 0.57 eV (4% of ωB97M-V's).", "of_which_eV": {"zero-point": -0.08, "spin–orbit": 0.0}}]}, {"parts": [{"species": "NbOF", "name": "fluorooxoniobium", "spins": {"NbOF": "triplet", "NbOF⁺": "doublet", "NbOF⁻": "quartet"}, "in_ωB97M-V_eV": {"adiabatic ionisation energy": 7.92, "adiabatic electron affinity": 1.4}}, {"species": "F", "name": "fluorine atom", "spins": {"F": "doublet", "F⁺": "triplet", "F⁻": "singlet"}, "in_ωB97M-V_eV": {"adiabatic ionisation energy": 17.43, "adiabatic electron affinity": 3.34}}], "thresholds": [{"bond dissociation energy at 0 K": "NbOF2 → NbOF + F", "eV": {"ωB97M-V": 6.36, "PBE0-D3(BJ)": 6.22, "r²SCAN-D4": 6.4, "B2GP-PLYP-D3(BJ)": 6.39, "CCSD(T)": 6.43}, "agreement": "They agree on its sign, and span 0.21 eV (3% of ωB97M-V's).", "of_which_eV": {"zero-point": -0.06, "spin–orbit": -0.01}}, {"dissociative ionisation": "e⁻ + NbOF2 → NbOF⁺ + F + 2 e⁻", "eV": {"ωB97M-V": 14.28, "PBE0-D3(BJ)": 14.26, "r²SCAN-D4": 14.48, "B2GP-PLYP-D3(BJ)": 14.31, "CCSD(T)": 14.41}, "agreement": "They agree on its sign, and span 0.22 eV (2% of ωB97M-V's).", "of_which_eV": {"zero-point": -0.05, "spin–orbit": -0.01}, "dissociation_energy_of_NbOF2⁺_into_these_in_ωB97M-V_eV": 5.45}, {"dissociative ionisation": "e⁻ + NbOF2 → NbOF + F⁺ + 2 e⁻", "eV": {"ωB97M-V": 23.79, "PBE0-D3(BJ)": 23.65, "r²SCAN-D4": 23.92, "B2GP-PLYP-D3(BJ)": 23.76, "CCSD(T)": 23.76}, "agreement": "They agree on its sign, and span 0.27 eV (1% of ωB97M-V's).", "of_which_eV": {"zero-point": -0.06, "spin–orbit": -0.01}, "dissociation_energy_of_NbOF2⁺_into_these_in_ωB97M-V_eV": 14.96}, {"dissociative attachment": "e⁻ + NbOF2 → NbOF⁻ + F", "eV": {"ωB97M-V": 4.96, "PBE0-D3(BJ)": 4.78, "r²SCAN-D4": 5.01, "B2GP-PLYP-D3(BJ)": 5.05, "CCSD(T)": 4.97}, "agreement": "They agree on its sign, and span 0.27 eV (5% of ωB97M-V's).", "of_which_eV": {"zero-point": -0.08, "spin–orbit": 0.0}, "dissociation_energy_of_NbOF2⁻_into_these_in_ωB97M-V_eV": 6.56}, {"dissociative attachment": "e⁻ + NbOF2 → NbOF + F⁻", "eV": {"ωB97M-V": 3.02, "PBE0-D3(BJ)": 3.0, "r²SCAN-D4": 3.11, "B2GP-PLYP-D3(BJ)": 3.03, "CCSD(T)": 3.09}, "agreement": "They agree on its sign, and span 0.11 eV (4% of ωB97M-V's).", "of_which_eV": {"zero-point": -0.06, "spin–orbit": -0.01}, "dissociation_energy_of_NbOF2⁻_into_these_in_ωB97M-V_eV": 4.62}, {"ion pair": "e⁻ + NbOF2 → NbOF⁺ + F⁻ + e⁻", "eV": {"ωB97M-V": 10.95, "PBE0-D3(BJ)": 11.04, "r²SCAN-D4": 11.19, "B2GP-PLYP-D3(BJ)": 10.95, "CCSD(T)": 11.06}, "agreement": "They agree on its sign, and span 0.24 eV (2% of ωB97M-V's).", "of_which_eV": {"zero-point": -0.05, "spin–orbit": -0.01}}]}], "notes": ["In ωB97M-V the lowest dissociative ionisation here is e⁻ + NbOF2 → NbOF⁺ + F + 2 e⁻, at 14.28 eV. It's the lowest in the other methods too.", "In ωB97M-V the lowest dissociative attachment here is e⁻ + NbOF2 → NbOF + F⁻, at 3.02 eV. It's the lowest in the other methods too."]}, "structures": [{"species": "NbOF2", "spin": "doublet", "⟨S²⟩_in_ωB97M-V": 0.75, "in_ωB97X-D3(BJ)": {"parts": [{"part": "Nb", "count": 1, "Hirshfeld_charge_e": 0.96, "Hirshfeld_spin": 0.97}, {"part": "O", "count": 1, "distances_Å": {"Nb–O": 1.684}, "Hirshfeld_charge_e": -0.4, "Hirshfeld_spin": 0.0}, {"part": "F", "count": 2, "distances_Å": {"Nb–F": 1.884}, "Hirshfeld_charge_e": -0.28, "Hirshfeld_spin": 0.01}], "angles_degrees": {"F–Nb–F": [126], "F–Nb–O": [115]}, "zero_point_energy_eV": 0.181, "harmonic_wavenumbers_cm⁻¹": "70 175 259 652 702 1066", "atoms_Å": "Nb 0.000 0.000 0.000; O 0.405 0.853 -1.394; F 1.457 -0.418 1.119; F -1.638 -0.927 -0.093"}}, {"species": "NbOF2⁺", "spin": "singlet", "spins_relaxed": ["singlet", "triplet"], "starts_relaxed": {"by the learned potential": 24, "by DFT": 9}, "in_ωB97X-D3(BJ)": {"parts": [{"part": "Nb", "count": 1, "Hirshfeld_charge_e": 1.53}, {"part": "O", "count": 1, "distances_Å": {"Nb–O": 1.642}, "Hirshfeld_charge_e": -0.22}, {"part": "F", "count": 2, "distances_Å": {"Nb–F": 1.811}, "Hirshfeld_charge_e": -0.15}], "angles_degrees": {"F–Nb–F": [114], "F–Nb–O": [107]}, "zero_point_energy_eV": 0.212, "harmonic_wavenumbers_cm⁻¹": "157 242 293 784 798 1152", "atoms_Å": "Nb 0.000 0.000 0.000; O -0.179 1.614 -0.248; F 1.134 -0.184 1.400; F -1.659 -0.664 0.294"}}, {"species": "NbOF2⁻", "spin": "singlet", "spins_relaxed": ["singlet", "triplet"], "electronic_energies_of_other_low_spins_over_this_one_eV": {"triplet": {"ωB97M-V": 0.25, "PBE0-D3(BJ)": 0.07, "r²SCAN-D4": 0.1, "B2GP-PLYP-D3(BJ)": 0.29}}, "starts_relaxed": {"by the learned potential": 40, "by DFT": 16}, "in_ωB97X-D3(BJ)": {"parts": [{"part": "Nb", "count": 1, "Hirshfeld_charge_e": 0.26}, {"part": "O", "count": 1, "distances_Å": {"Nb–O": 1.718}, "Hirshfeld_charge_e": -0.54}, {"part": "F", "count": 2, "distances_Å": {"Nb–F": 1.933}, "Hirshfeld_charge_e": -0.36}], "angles_degrees": {"F–Nb–F": [129], "F–Nb–O": [116]}, "zero_point_energy_eV": 0.166, "harmonic_wavenumbers_cm⁻¹": "106 154 246 561 619 986", "atoms_Å": "Nb 0.000 0.000 0.000; O 0.417 0.876 -1.418; F 1.397 -0.153 1.327; F -1.802 -0.697 0.049"}}], "notes_on_the_results": {"doubts": ["ωB97M-V is 0.51 eV from CCSD(T) for e⁻ + NbOF2 → NbF2⁺ + O⁻ + e⁻ (and over 0.35 eV for 1 more threshold), so the main value is unsure.", "CCSD(T) is unsure, since its triples move it by 0.68 eV for e⁻ + NbOF2 → NbF2 + O⁺ + 2 e⁻ (and over 0.6 eV for 1 more threshold).", "The doublet of NbOF⁻ lies too close to its quartet to be sure of its spin."]}, "run_times": ["ωB97X-D3(BJ) relaxations of a neutral species, with its vibrations, and its single points in four functionals and with spin–orbit coupling, and its ions at that structure, its Hartree–Fock orbitals and its dipole in small fields, in PySCF, 5 runs (1 to 4 atoms): 14 to 519 s each on 4 vCPUs (AMD EPYC).", "CCSD(T) in a quadruple-zeta basis, in PySCF, 6 runs (4 atoms): 52 to 294 s each on 16 vCPUs (AMD EPYC, Intel Xeon).", "search over the ions' shapes, conformers and spins, with the learned potential OrbMol-v2, 3 runs (3 to 4 atoms): 21 to 24 s each on 4 vCPUs (AMD EPYC).", "ωB97X-D3(BJ) relaxations of a cation, with its vibrations, and its single points in four functionals and with spin–orbit coupling, in PySCF, 5 runs (1 to 4 atoms): 7 to 291 s each on 4 vCPUs (AMD EPYC).", "ωB97X-D3(BJ) relaxations of an anion, with its vibrations, and its single points in four functionals and with spin–orbit coupling, in PySCF, 5 runs (1 to 4 atoms): 10 to 639 s each on 4 vCPUs (AMD EPYC, Intel Xeon).", "CCSD(T) in a quadruple-zeta basis, in PySCF, 9 runs (3 atoms): 88 to 402 s each on 8 vCPUs (AMD EPYC).", "CCSD(T) in a quadruple-zeta basis, in PySCF, 6 runs (1 atoms): 5 to 10 s each on 4 vCPUs (AMD EPYC).", "search over shapes, conformers and spins, with the learned potential OrbMol-v2 (3 atoms): 13 s on 4 vCPUs (Intel Xeon)."]}